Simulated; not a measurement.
{"formula": "YAgHfS4", "space_group": "Imma", "property": "band gap under pressure", "method": {"name": "r²SCAN, from cells of slightly less and more volume with the shape and atoms relaxed, at 0 K", "program": "dft", "known_error": "In our tests of r²SCAN on nine mostly stiff crystals without moments, the gap's dE/d ln V was on average 1.0 eV from the measured one and its dE/dP 7 meV per GPa, though a soft crystal's error per GPa can be many times that."}, "notes": ["The slopes leave out spin–orbit coupling, which can change them.", "The remaining notes are on the crystal's structure and ground state.", "r²SCAN puts Cu's and Ag's filled d levels too high, so such a compound's gap is typically 0.6 to 1.1 eV too narrow, and can close."], "structure": {"cell": {"a": 7.56, "b": 7.89, "c": 11.002}, "sites": [["Ag", "4e", 0, 0.25, 0.6291], ["Y", "4a", 0, 0, 0], ["Hf", "4c", 0.25, 0.25, 0.25], ["S", "8h", 0, 0.0276, 0.249], ["S", "8i", 0.2439, 0.25, 0.0198]], "relaxed_in": "r²SCAN", "starting_structure": "a calculated one from the Alexandria database"}, "values": {"gap_slope_with_pressure_meV_per_GPa": -48.3, "gap_slope_with_log_volume_eV": 3.27, "least_direct_gap_slope_with_log_volume_eV": 3.27, "hydrostatic_bulk_modulus_GPa": 67.7}, "ground_state": {"method": "r²SCAN", "program": "dft", "energy_above_hull_meV_per_atom": 0, "band_gap_eV": 1.08, "band_gap_with_spin_orbit_eV": 1.07, "magnetic_order": "none"}, "notes_on_the_results": {"notes": ["With 2% less and more volume (steps of 0.02 in ln V), and the shape and atoms relaxed, the pressure changes by +1.42 and −1.29 GPa, which is a bulk modulus of 67.7 GPa. Each 1% of volume changes a by 0.34%, b by 0.32% and c by 0.34%.", "The r²SCAN gap changes by −66 meV when squeezed and by +65 meV when stretched, so dE/d ln V is 3.27 eV and dE/dP is −48.3 meV per GPa.", "The gap stays direct, so the least direct gap has nearly the same slope."]}, "run_times": {"this_property": ["r²SCAN relaxation in a fixed cell, 8 runs (14 atoms, 5×5×5 k-mesh): from 12 s (2 steps) to 22 s (3 steps) on 16 vCPUs (AMD EPYC), summing to 2.2 min.", "r²SCAN single point with band energies, 3 runs (14 atoms, 3×3×3 k-mesh, bands at 37 k-points): 21 s each on 4 vCPUs (AMD EPYC), summing to 63 s.", "Together these used 39 vCPU-minutes."]}}